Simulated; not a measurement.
{"formula": "Cs3KAu2Sb2", "space_group": "Pm", "property": "relaxed structure and formation energy", "method": {"name": "r²SCAN+rVV10", "program": "dft"}, "notes": ["A learned potential took the relaxation's first steps, and DFT finished it. No distortion of lower symmetry was looked for, except any that an order of spins or orbitals brings, so the crystal may be unstable against one.", "The values with spin–orbit coupling rest on a further run, with no atom moved. All the others leave it out.", "The hull is built from a list of measured and predicted phases of these elements, in the same method. Most of those were relaxed by a learned potential and then loosely by DFT, which in a few left the potential's cell as it was.", "In our tests the cohesive energies of 22 transition metals missed by 0.4 eV per atom on average, and a compound carries its elements' errors in proportion.", "A label such as Cs1 counts that element's sites, in the structure's order.", "The formation energy is relative to bcc Cs, bcc K, fcc Au and rhombohedral Sb.", "Our list of phases has no other structure of this formula, so none was compared.", "Without spin–orbit coupling, a narrow gap in r²SCAN+rVV10 of a compound of Sb, Te, Hg or Tl can be too wide as well as too narrow."], "caution": "Some of these results are doubtful; see the notes after them.", "values": {"formation_energy_eV_per_atom": -0.605, "energy_above_hull_meV_per_atom": 10, "cohesive_energy_eV_per_atom": 2.66, "band_gap_eV": 1.17, "gap_is_direct": false, "least_direct_gap_eV": 1.26, "density_g_per_cm3": 5.72, "volume_Å3_per_atom": 39.02, "magnetic_order": "none", "formation_energy_with_spin_orbit_eV_per_atom": -0.598, "band_gap_with_spin_orbit_eV": 1.1, "least_direct_gap_with_spin_orbit_eV": 1.2, "dimensions_of_bonding": 3, "is_polar": true, "nearest_neighbours_Å": {"Au–Sb": 2.65, "K–Au": 3.55, "Cs–Au": 3.66}, "neighbours": {"Cs1": "4 Au (2 at 3.66 and 2 at 4.05 Å), 5 Cs (4 at 3.82 to 4.04 and 1 at 4.74 Å), 4 Sb (1 at 3.90, 1 at 4.01 and 2 at 4.31 Å) and 2 K at 4.49 Å [1 more Sb at 4.81 Å]", "Cs2": "2 Au at 3.70 Å, 4 Sb (1 at 3.71, 1 at 3.75 and 2 at 3.81 Å), 5 Cs (2 at 3.82 to 4.01 and 3 at 4.51 to 4.74 Å) and 2 K at 4.34 Å [2 more Au at 4.71 Å]", "Cs3": "4 Au (2 at 3.70 and 2 at 3.91 Å), 3 K (1 at 3.74, 1 at 4.08 and 1 at 4.74 Å), 5 Sb at 3.95 to 4.72 Å and 4 Cs (2 at 4.04 and 2 at 4.51 Å) [2 more Sb at 5.54 Å]", "K": "2 Au at 3.55 Å, 7 Cs at 3.74 to 4.74 Å and 4 Sb (1 at 3.74, 1 at 3.76 and 2 at 3.80 Å)", "Au": "2 Sb at 2.65 Å (175° apart), 2 Au at 3.47 and 3.51 Å, 1 K at 3.55 Å and 5 Cs at 3.66 to 4.05 Å", "Sb1 and Sb2": "2 Au at 2.65 Å (82 to 83° apart), 6 Cs at 3.71 to 4.31 Å and 2 K at 3.74 to 3.80 Å [1 more Cs at 4.72 to 4.81 Å]"}, "lowest_mixture_of_other_formulas": [{"formula": "Cs2AuSb", "space_group": "Cmcm", "share_of_atoms": 0.5, "formation_energy_eV_per_atom": -0.622, "structure_is_by_analogy": true}, {"formula": "CsKAuSb", "space_group": "P2_1/m", "share_of_atoms": 0.5, "formation_energy_eV_per_atom": -0.608, "structure_is_from": "OQMD"}], "energy_above_that_mixture_meV_per_atom": 10}, "structure": {"cell": {"a": 6.503, "b": 6.98, "c": 7.334, "beta": 110.34}, "sites": [["Cs", "1a", 0, 0, 0], ["Cs", "1a", 0.3583, 0, 0.6839], ["Cs", "1b", 0.0605, 0.5, 0.2926], ["K", "1b", 0.7158, 0.5, 0.6075], ["Au", "2c", 0.5257, 0.2517, 0.1564], ["Sb", "1a", 0.7572, 0, 0.4168], ["Sb", "1b", 0.3199, 0.5, 0.8789]], "relaxed_in": "r²SCAN+rVV10", "before_relaxation": {"source": "a calculated one from the Open Quantum Materials Database", "space_group": "Pm", "cell": {"a": 6.896, "b": 7.224, "c": 7.143, "beta": 109.97}, "sites": [["Cs", "1a", 0, 0, 0], ["Cs", "1a", 0.3427, 0, 0.6685], ["Cs", "1b", 0.0108, 0.5, 0.3172], ["K", "1b", 0.67, 0.5, 0.6435], ["Au", "2c", 0.5042, 0.2514, 0.1689], ["Sb", "1a", 0.7484, 0, 0.4142], ["Sb", "1b", 0.2779, 0.5, 0.9044]]}}, "notes_on_the_results": {"notes": ["The crystal's relaxation moved far from the starting structure.", "No moments survive from a start with parallel spins.", "The band gap is indirect, from Γ to the zone-boundary point k = (0, 0, 0.5). The least direct gap lies at Γ. Here k is in the reciprocal axes of the conventional cell."], "on_the_method": {"known_error": "On compounds with a large volume per atom in our tests, it missed measured formation enthalpies by 0.06 eV per atom and volumes by 1.7% on average. Its competing phases and elements may have used any of our builds. Put on one zero, their energies agreed within 0.13 meV per atom in nine of ten, but about one magnetic run in fifty ended in another state."}}, "run_times": {"relaxation_and_ground_state": ["The learned potential PET-MAD, first guess at the structure, which DFT may not use (8 atoms): 16 s on 4 vCPUs (AMD EPYC).", "r²SCAN+rVV10 single point, 2 runs (8 atoms): 10 s (3×3×3 k-mesh) and 33 s (36 k-points, spin-polarised) on 4 vCPUs (Intel Xeon).", "r²SCAN+rVV10 relaxation, 2 runs (8 atoms): 9 s (36 k-points, 7 steps) and 18 s (120 k-points, 2 steps) on 16 vCPUs.", "r²SCAN+rVV10 single point with band energies (8 atoms, 36 k-points, bands at 92 k-points): 17 s on 16 vCPUs (Intel Xeon).", "r²SCAN+rVV10 single point with band energies (8 atoms, 36 k-points, bands at 32 k-points): 29 s on 4 vCPUs (Intel Xeon).", "r²SCAN+rVV10+SOC single point with band energies (8 atoms, 3×3×3 k-mesh, bands at 13 k-points): 16 s on 16 vCPUs (Intel Xeon).", "Together these used 22 vCPU-minutes."]}}